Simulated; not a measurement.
{"formula": "Ti3Nb2Al3", "space_group": "Immm", "property": "relaxed structure and formation energy", "method": {"name": "r²SCAN", "program": "dft", "known_error": "On alloys and other crystals with few anions or none in our tests, it missed measured formation enthalpies by 0.05 eV per atom and volumes by 1.5% on average. Its competing phases and elements may have used any of our builds. Put on one zero, their energies agreed within 0.13 meV per atom in nine of ten, but about one magnetic run in fifty ended in another state."}, "notes": ["A learned potential took the relaxation's first steps, and DFT finished it. No distortion of lower symmetry was looked for, except any that an order of spins or orbitals brings, so the crystal may be unstable against one.", "The hull is built from a list of measured and predicted phases of these elements, in the same method. Most of those were relaxed by a learned potential and then loosely by DFT, which in a few left the potential's cell as it was.", "In our tests the cohesive energies of 22 transition metals missed by 0.4 eV per atom on average, and a compound carries its elements' errors in proportion.", "The states at the Fermi level are averaged over about 0.1 eV.", "A label such as Ti1 counts that element's sites, in the structure's order.", "The formation energy is relative to ω-Ti (lower in r²SCAN than its usual form), bcc Nb and fcc Al.", "Our list of phases has no other structure of this formula, so none was compared."], "caution": "Some of these results are doubtful; see the notes after them.", "values": {"formation_energy_eV_per_atom": -0.33, "energy_above_hull_meV_per_atom": 64, "cohesive_energy_eV_per_atom": 5.04, "band_gap_eV": 0.0, "states_at_fermi_level_per_eV_per_atom": 0.64, "unenhanced_sommerfeld_coefficient_mJ_per_K2_per_mol_of_atoms": 1.5, "density_g_per_cm3": 5.09, "volume_Å3_per_atom": 16.73, "magnetic_order": "antiferromagnetic", "kind_of_order_is_decided_in_this_method": true, "net_moment_μB_per_formula_unit": 0.0, "dimensions_of_bonding": 3, "is_polar": false, "nearest_neighbours_Å": {"Ti–Ti": 2.77, "Ti–Al": 2.82, "Nb–Nb": 2.83}, "neighbours": {"Ti1": "4 Ti at 2.77 Å and 8 Al (4 at 2.82 and 4 at 2.94 Å) [cuboctahedron]", "Ti2": "2 Ti at 2.77 Å, 6 Al (4 at 2.82 and 2 at 2.87 Å) and 4 Nb (2 at 2.87 and 2 at 3.10 Å) [cuboctahedron]", "Nb": "4 Nb at 2.83 Å, 4 Ti (2 at 2.87 and 2 at 3.10 Å) and 4 Al (2 at 2.89 and 2 at 2.93 Å) [cuboctahedron]", "Al1": "8 Ti (4 at 2.82 and 4 at 2.87 Å) and 4 Al at 2.85 Å [cuboctahedron]", "Al2": "6 Ti (4 at 2.82 and 2 at 2.94 Å), 2 Al at 2.85 Å and 4 Nb (2 at 2.89 and 2 at 2.93 Å) [cuboctahedron]"}, "lowest_mixture_of_other_formulas": [{"formula": "TiNbAl", "space_group": "P6_3/mmc", "share_of_atoms": 0.75, "formation_energy_eV_per_atom": -0.377, "structure_is_by_analogy": true}, {"formula": "TiAl", "space_group": "P4/mmm", "share_of_atoms": 0.25, "formation_energy_eV_per_atom": -0.444, "structure_is_from": "the Materials Project"}], "energy_above_that_mixture_meV_per_atom": 64}, "structure": {"cell": {"a": 3.848, "b": 4.127, "c": 16.853}, "sites": [["Ti", "2a", 0, 0, 0], ["Ti", "4j", 0.5, 0, 0.1181], ["Nb", "4i", 0, 0, 0.2446], ["Al", "2c", 0.5, 0.5, 0], ["Al", "4j", 0.5, 0, 0.3754]], "relaxed_in": "r²SCAN", "before_relaxation": {"source": "a calculated one from the Alexandria database", "space_group": "Immm", "cell": {"a": 3.857, "b": 4.134, "c": 16.842}, "sites": [["Ti", "2a", 0, 0, 0], ["Ti", "4j", 0.5, 0, 0.118], ["Nb", "4i", 0, 0, 0.2448], ["Al", "2c", 0.5, 0.5, 0], ["Al", "4j", 0.5, 0, 0.3758]]}}, "notes_on_the_results": {"notes": ["DFT often gives a metal weak moments that the real one lacks, so this one's may not be real.", "In its magnetic order, a distortion strains the crystal by up to 0.4% and shifts atoms by up to 0.01 Å, which is averaged out in the structure that is given."]}, "run_times": {"relaxation_and_ground_state": ["The learned potential PET-MAD, first guess at the structure, which DFT may not use (8 atoms): 13 s on 4 vCPUs (AMD EPYC).", "r²SCAN single point, 7 runs (8 atoms): from 7 s (64 k-points, spin-polarised) to 20 s (400 k-points, spin-polarised, light settings) on 4 vCPUs (AMD EPYC), summing to 98 s.", "r²SCAN single point, 8 runs (spin-polarised): from 9 s (16 atoms, 200 k-points, light settings) to 26 s (16 atoms, 400 k-points) on 16 vCPUs (AMD EPYC), summing to 1.9 min.", "r²SCAN relaxation, 3 runs (spin-polarised): from 15 s (8 atoms, 320 k-points, 5 steps) to 26 s (16 atoms, 160 k-points, 6 steps) on 16 vCPUs (AMD EPYC), summing to 58 s.", "r²SCAN single point with band energies (16 atoms, 400 k-points, bands at 282 k-points, spin-polarised): 44 s on 16 vCPUs (AMD EPYC).", "Together these used 65 vCPU-minutes."]}}